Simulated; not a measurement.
{"material": "amorphous Al₀.₅Sn₀.₅O₁.₀₇N₀.₄₆ on GaN", "family": "amorphous insulators on GaN and silicon carbide", "design": {"channel": "GaN", "host": "Al", "guest": "Sn", "share": 0.5, "nitrogen": 0.3}, "what": "one cell of amorphous Al₀.₅Sn₀.₅O₁.₀₇N₀.₄₆", "formula": "Al24Sn24N22O51", "method": "Quenched from the melt with the learned potential PET-MAD, which also gave the vibrations, and relaxed with its cell in r²SCAN (our DFT code). The gap with vibrations is from one snapshot, so its difference from the gap at rest is noisy. A gap is at Γ. It passes over one filled level for every 20 anions, and up to as many empty ones that are spread over fewer than ten atoms. The optical permittivity is from r²SCAN in VASP.", "check_against_measurements": {"summary": "Barriers for holes were compared with 18 photoemission values from three groups, mostly of simple oxides on GaN. A change of insulator within one group's values was 0.63 eV off, against 1.03 eV for predicting no change, but among the metal oxides alone it was hardly better than predicting no change. Barriers for electrons failed the same check (1.6 eV off, no better than no change), and oxynitrides, the interface's own dipole and the other properties are unchecked.", "properties": {"barrier for holes": {"bar": "missed, with an error in a change of 0.63 eV, where 0.5 was allowed and predicting no change gives 1.03", "least_change_taken_as_resolved": "0.65 eV"}}, "failed": {"barrier for electrons": "an error in a change of 1.63 eV, against a bar of 0.50 and 1.60 for predicting no change"}}, "caveats": ["By our own rule, a cell is partly crystallised if its cations' strongest Bragg peak is over half a perfect crystal's. Glassy ones have 0.15 to 0.4 of it, and some lie between.", "The hybrid's gaps of these glasses can miss those of real films by about 2 eV either way. Silica's is 9.9 eV against a measured 8.9 (Afanas'ev and Stesmans, 2000), and MgO's barriers on GaN are 2.3 eV for holes and 0.1 for electrons, against a measured 1.2 and 2.8 (Supardan and colleagues, 2019)."], "caution": "Some of these results are doubtful; see the notes after them.", "quench_ps": 14.7, "partly_crystallised": false, "density_g_cm3": 4.932, "optical_permittivity_zz": 4.136, "gap_ev": {"r2scan": 1.343, "hse06": 2.23, "dielectric_dependent_pbe0": 2.892, "dielectric_dependent_pbe0_with_vibrations": 2.838}, "cations": {"Al": {"anions_around": 4.292, "median_bond_angstrom": 1.829}, "Sn": {"anions_around": 5.167, "median_bond_angstrom": 2.088}}, "largest_force_left_ev_angstrom": 0.05, "structure_from_learned_potential": {"lattice_angstrom": [[11.619, 0.0, 0.0], [0.0, 11.619, 0.0], [0.0, 0.0, 11.619]], "sites_fractional": [["O", 0.6142, 0.6716, 0.8905], ["Sn", 0.9298, 0.8179, 0.8791], ["O", 0.6292, 0.8621, 0.7473], ["Sn", 0.533, 0.1551, 0.8088], ["Sn", 0.5376, 0.5285, 0.9332], ["Al", 0.24, 0.1863, 0.9444], ["Al", 0.5027, 0.3983, 0.4672], ["O", 0.3694, 0.3053, 0.1262], ["O", 0.9838, 0.5878, 0.7136], ["N", 0.364, 0.7802, 0.9873], ["Sn", 0.4757, 0.7303, 0.1199], ["Al", 0.3998, 0.9347, 0.9856], ["Sn", 0.3482, 0.9864, 0.6311], ["Sn", 0.8099, 0.0444, 0.0083], ["O", 0.1326, 0.1484, 0.8433], ["O", 0.8244, 0.5604, 0.1542], ["Al", 0.598, 0.601, 0.5586], ["N", 0.6439, 0.694, 0.1978], ["Al", 0.6198, 0.7177, 0.7463], ["O", 0.0087, 0.3062, 0.7807], ["O", 0.2378, 0.6153, 0.6667], ["Al", 0.9712, 0.0676, 0.2981], ["Al", 0.2454, 0.4942, 0.565], ["O", 0.756, 0.8245, 0.4567], ["Al", 0.0766, 0.6819, 0.449], ["O", 0.5187, 0.4277, 0.7895], ["Al", 0.8831, 0.6015, 0.2988], ["Sn", 0.2074, 0.7145, 0.9753], ["N", 0.3259, 0.991, 0.4432], ["N", 0.2055, 0.084, 0.6288], ["O", 0.14, 0.57, 0.0418], ["O", 0.3696, 0.2184, 0.8539], ["Al", 0.7203, 0.9751, 0.4278], ["N", 0.494, 0.0665, 0.6594], ["O", 0.9176, 0.1142, 0.7097], ["O", 0.1102, 0.755, 0.8388], ["O", 0.3288, 0.8368, 0.7034], ["Al", 0.0042, 0.274, 0.1045], ["N", 0.9223, 0.6831, 0.9919], ["O", 0.2904, 0.2268, 0.3763], ["N", 0.3872, 0.7395, 0.2651], ["O", 0.2781, 0.0265, 0.987], ["Al", 0.6409, 0.9225, 0.8797], ["Al", 0.3574, 0.7093, 0.6329], ["Sn", 0.1525, 0.2383, 0.6918], ["Sn", 0.9017, 0.195, 0.5492], ["O", 0.9868, 0.9646, 0.1841], ["Sn", 0.2353, 0.214, 0.2137], ["O", 0.1193, 0.3489, 0.2145], ["O", 0.9279, 0.2038, 0.2234], ["O", 0.2775, 0.5104, 0.2411], ["O", 0.3242, 0.7261, 0.4858], ["Sn", 0.9141, 0.4357, 0.7187], ["O", 0.7195, 0.6596, 0.6383], ["Sn", 0.7848, 0.7308, 0.091], ["Al", 0.5754, 0.9907, 0.1936], ["Sn", 0.2872, 0.4592, 0.0722], ["N", 0.6441, 0.2329, 0.6965], ["N", 0.6296, 0.447, 0.5547], ["O", 0.6261, 0.9066, 0.3068], ["O", 0.5246, 0.4646, 0.323], ["O", 0.0197, 0.5565, 0.2398], ["O", 0.656, 0.3204, 0.2023], ["Sn", 0.8647, 0.7475, 0.5812], ["Al", 0.1043, 0.6784, 0.7064], ["O", 0.0579, 0.7517, 0.5826], ["O", 0.7311, 0.0441, 0.8411], ["O", 0.9864, 0.0722, 0.4537], ["N", 0.8748, 0.8577, 0.7171], ["O", 0.5904, 0.2472, 0.9532], ["O", 0.5106, 0.004, 0.9059], ["Sn", 0.3385, 0.3936, 0.816], ["O", 0.5006, 0.6612, 0.664], ["N", 0.3845, 0.4946, 0.4985], ["N", 0.6823, 0.0945, 0.1314], ["Sn", 0.1041, 0.9983, 0.0462], ["Al", 0.6453, 0.3857, 0.7064], ["O", 0.8905, 0.7527, 0.2369], ["O", 0.9477, 0.4073, 0.0435], ["Al", 0.6018, 0.1458, 0.5719], ["N", 0.9718, 0.9916, 0.9286], ["O", 0.7591, 0.0509, 0.5683], ["N", 0.2454, 0.3799, 0.674], ["O", 0.7632, 0.2568, 0.4196], ["O", 0.8175, 0.0393, 0.329], ["Al", 0.9785, 0.5548, 0.0795], ["Al", 0.8072, 0.0036, 0.7088], ["O", 0.6666, 0.456, 0.0291], ["Sn", 0.7584, 0.1897, 0.2632], ["Al", 0.6526, 0.7653, 0.3471], ["Al", 0.1384, 0.4812, 0.296], ["Al", 0.9781, 0.1572, 0.8464], ["N", 0.7542, 0.8727, 0.9861], ["N", 0.1183, 0.7887, 0.3405], ["N", 0.3585, 0.5303, 0.925], ["Sn", 0.1644, 0.1111, 0.4634], ["Al", 0.0282, 0.8192, 0.2173], ["O", 0.5028, 0.2491, 0.484], ["N", 0.8883, 0.2049, 0.9797], ["Sn", 0.6522, 0.505, 0.2063], ["N", 0.4569, 0.1025, 0.2139], ["N", 0.8738, 0.3678, 0.5678], ["O", 0.1322, 0.0888, 0.295], ["O", 0.5687, 0.6728, 0.4301], ["O", 0.1234, 0.8264, 0.0871], ["Al", 0.7596, 0.4056, 0.4699], ["Sn", 0.4033, 0.5964, 0.3616], ["O", 0.222, 0.3444, 0.9513], ["O", 0.9239, 0.6491, 0.4434], ["O", 0.7706, 0.5027, 0.3513], ["Sn", 0.7888, 0.3532, 0.9567], ["O", 0.4879, 0.5525, 0.1072], ["O", 0.5976, 0.0693, 0.4361], ["Sn", 0.2825, 0.839, 0.3624], ["Sn", 0.4369, 0.1222, 0.3863], ["Sn", 0.5346, 0.2261, 0.1125], ["O", 0.5092, 0.9009, 0.0945], ["O", 0.1445, 0.5358, 0.4452], ["O", 0.0765, 0.2532, 0.5339], ["N", 0.7646, 0.4349, 0.8068], ["N", 0.1335, 0.172, 0.0739]]}, "structure_after_r2scan": {"lattice_angstrom": [[11.333, 0.17, 0.06], [0.17, 11.809, 0.197], [0.06, 0.197, 11.63]], "sites_fractional": [["O", 0.6182, 0.6628, 0.894], ["Sn", 0.931, 0.8181, 0.8783], ["O", 0.6145, 0.8536, 0.7476], ["Sn", 0.5336, 0.1535, 0.7988], ["Sn", 0.5292, 0.5313, 0.9408], ["Al", 0.2376, 0.1861, 0.9447], ["Al", 0.5055, 0.4031, 0.4681], ["O", 0.379, 0.3112, 0.1212], ["O", 0.9797, 0.59, 0.7206], ["N", 0.3692, 0.7812, 0.9844], ["Sn", 0.477, 0.7373, 0.1233], ["Al", 0.4001, 0.9339, 0.982], ["Sn", 0.3565, 0.9798, 0.6308], ["Sn", 0.8015, 0.0423, 0.0058], ["O", 0.1334, 0.1467, 0.8434], ["O", 0.82, 0.5588, 0.1523], ["Al", 0.5988, 0.5997, 0.5629], ["N", 0.6449, 0.7018, 0.204], ["Al", 0.6175, 0.7116, 0.7505], ["O", 0.0056, 0.2994, 0.7687], ["O", 0.238, 0.6117, 0.6722], ["Al", 0.9784, 0.0657, 0.2967], ["Al", 0.2443, 0.4951, 0.57], ["O", 0.7535, 0.8224, 0.4567], ["Al", 0.0766, 0.683, 0.4476], ["O", 0.5131, 0.4275, 0.801], ["Al", 0.8832, 0.601, 0.2992], ["Sn", 0.2157, 0.7031, 0.9733], ["N", 0.3351, 0.9896, 0.4455], ["N", 0.2077, 0.0793, 0.631], ["O", 0.13, 0.5671, 0.0416], ["O", 0.371, 0.2205, 0.8549], ["Al", 0.7198, 0.9713, 0.4284], ["N", 0.4935, 0.0757, 0.6441], ["O", 0.9174, 0.1152, 0.6975], ["O", 0.1128, 0.7501, 0.8384], ["O", 0.3289, 0.8331, 0.7033], ["Al", 0.989, 0.2587, 0.0897], ["N", 0.9142, 0.6783, 0.9852], ["O", 0.2876, 0.2261, 0.3782], ["N", 0.3913, 0.749, 0.2713], ["O", 0.2782, 0.0277, 0.9873], ["Al", 0.6408, 0.9209, 0.8696], ["Al", 0.3546, 0.7072, 0.6346], ["Sn", 0.1665, 0.2349, 0.6908], ["Sn", 0.92, 0.2186, 0.5477], ["O", 0.9915, 0.9654, 0.1818], ["Sn", 0.2501, 0.2005, 0.2096], ["O", 0.1546, 0.357, 0.2099], ["O", 0.9246, 0.199, 0.2211], ["O", 0.2793, 0.5298, 0.2417], ["O", 0.317, 0.728, 0.4894], ["Sn", 0.9139, 0.4401, 0.7185], ["O", 0.7207, 0.6562, 0.6418], ["Sn", 0.7818, 0.7324, 0.0892], ["Al", 0.5621, 0.9949, 0.1998], ["Sn", 0.2666, 0.4493, 0.0837], ["N", 0.6477, 0.2348, 0.6919], ["N", 0.6313, 0.448, 0.558], ["O", 0.6093, 0.9122, 0.3205], ["O", 0.5253, 0.4712, 0.3248], ["O", 0.0167, 0.5423, 0.242], ["O", 0.6542, 0.3144, 0.2148], ["Sn", 0.8628, 0.7459, 0.5828], ["Al", 0.1014, 0.6767, 0.7092], ["O", 0.0548, 0.7479, 0.5814], ["O", 0.7303, 0.0396, 0.8305], ["O", 0.9898, 0.0904, 0.4519], ["N", 0.8729, 0.8563, 0.7148], ["O", 0.606, 0.2374, 0.9495], ["O", 0.5083, 0.004, 0.8973], ["Sn", 0.3319, 0.3994, 0.8258], ["O", 0.4988, 0.6543, 0.6703], ["N", 0.3849, 0.4985, 0.5014], ["N", 0.6781, 0.0929, 0.1409], ["Sn", 0.1041, 0.9967, 0.0407], ["Al", 0.6398, 0.3844, 0.7091], ["O", 0.8958, 0.7474, 0.2283], ["O", 0.9409, 0.3988, 0.0421], ["Al", 0.6152, 0.1511, 0.5651], ["N", 0.9697, 0.9902, 0.9237], ["O", 0.7409, 0.0366, 0.5681], ["N", 0.2452, 0.382, 0.6814], ["O", 0.7787, 0.2613, 0.4298], ["O", 0.8264, 0.0281, 0.3317], ["Al", 0.9695, 0.5454, 0.0772], ["Al", 0.812, 0.0038, 0.6995], ["O", 0.6553, 0.44, 0.0343], ["Sn", 0.7515, 0.1801, 0.2812], ["Al", 0.6443, 0.7691, 0.3507], ["Al", 0.1452, 0.4814, 0.3023], ["Al", 0.975, 0.1541, 0.8366], ["N", 0.7484, 0.8755, 0.9848], ["N", 0.1168, 0.7929, 0.3407], ["N", 0.3448, 0.5329, 0.9375], ["Sn", 0.1707, 0.1116, 0.4639], ["Al", 0.0312, 0.8187, 0.2121], ["O", 0.5078, 0.2565, 0.4811], ["N", 0.8834, 0.1984, 0.9716], ["Sn", 0.6523, 0.5057, 0.2063], ["N", 0.4405, 0.1126, 0.2168], ["N", 0.8925, 0.3889, 0.5602], ["O", 0.143, 0.0784, 0.2961], ["O", 0.5667, 0.6733, 0.4357], ["O", 0.1237, 0.8221, 0.0792], ["Al", 0.7648, 0.4114, 0.4717], ["Sn", 0.3995, 0.6012, 0.3626], ["O", 0.2166, 0.3414, 0.9533], ["O", 0.9221, 0.6506, 0.4418], ["O", 0.7692, 0.5058, 0.3513], ["Sn", 0.7746, 0.3415, 0.9507], ["O", 0.4961, 0.5643, 0.1111], ["O", 0.6196, 0.0985, 0.4079], ["Sn", 0.2815, 0.8456, 0.3658], ["Sn", 0.4401, 0.1291, 0.3942], ["Sn", 0.5423, 0.2293, 0.1117], ["O", 0.4996, 0.91, 0.1006], ["O", 0.1446, 0.5377, 0.4485], ["O", 0.0949, 0.2601, 0.53], ["N", 0.7599, 0.4332, 0.8045], ["N", 0.1323, 0.1692, 0.0762]]}, "notes_on_the_results": {"known_limit": "Against 12 measured cases on GaN and SiC, ten of this method's conduction edges were within about 0.8 eV, as often high as low. MgO's was about 3 eV too low, and that of an oxide of Al and Ti 1.5 eV too high. So a change in the barrier for electrons between insulators was no better than predicting none. "}, "run_times": ["r²SCAN and HSE06 on the channel's crystal in our DFT code (4 atoms): 11 s on 16 vCPUs (Intel Xeon).", "melt, quench and vibrations of the glass with PET-MAD, 6 runs (121 atoms): 2,800 to 3,407 s each on 4 vCPUs (AMD EPYC).", "r²SCAN relaxation of the glass in our DFT code, 6 runs (121 atoms): 227 to 427 s each on 16 vCPUs (AMD EPYC).", "levels of the glass in our DFT code, once with HSE06 and twice with dielectric-dependent PBE0, 6 runs (121 atoms): 263 to 874 s each on 16 vCPUs (AMD EPYC, Intel Xeon).", "melt and quench of the insulator on the channel with PET-MAD, 10 runs (302 atoms): 871 to 1,861 s each on 16 vCPUs (AMD EPYC, Intel Xeon).", "r²SCAN relaxation of the stack in our DFT code, 10 runs (392 atoms): 388 to 1,066 s each on 16 vCPUs (AMD EPYC, Intel Xeon)."]}